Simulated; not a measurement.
{"formula": "Cu3Au4", "space_group": "C2/m", "property": "relaxed structure and formation energy", "method": {"name": "r²SCAN", "program": "our DFT code", "known_error": "On alloys and other crystals with few anions or none in our tests, it missed measured formation enthalpies by 0.05 eV per atom and volumes by 1.5% on average. Its competing phases and elements may have used any of our builds. Put on one zero, their energies agreed within 0.13 meV per atom in nine of ten, but about one magnetic run in fifty ended in another state."}, "notes": ["A learned potential took the relaxation's first steps, and DFT finished it. No distortion of lower symmetry was looked for, except any that an order of spins or orbitals brings, so the crystal may be unstable against one.", "The values with spin–orbit coupling rest on a further run, with no atom moved. All the others leave it out. In our tests on six compounds, our DFT code and VASP differed by 0.01 eV per atom on average in the coupling's effect on the formation energy.", "The hull is built from a list of measured and predicted phases of these elements, in the same method. Most of those were relaxed by a learned potential and then loosely by DFT, which in a few left the potential's cell as it was.", "In our tests the cohesive energies of 22 transition metals missed by 0.4 eV per atom on average, and a compound carries its elements' errors in proportion.", "The states at the Fermi level are averaged over about 0.1 eV.", "A label such as Cu1 counts that element's sites, in the structure's order.", "The formation energy is relative to fcc Cu and fcc Au."], "structure": {"cell": {"a": 7.116, "b": 4.721, "c": 7.305, "beta": 118.73}, "sites": [["Cu", "2a", 0, 0, 0], ["Cu", "4i", 0.1422, 0, 0.435], ["Au", "4i", 0.2771, 0, 0.8571], ["Au", "4i", 0.434, 0, 0.2951]], "relaxed_in": "r²SCAN", "before_relaxation": {"source": "a calculated one from the Alexandria database", "space_group": "C2/m", "cell": {"a": 7.211, "b": 4.77, "c": 7.373, "beta": 118.47}, "sites": [["Cu", "2a", 0, 0, 0], ["Cu", "4i", 0.1421, 0, 0.4353], ["Au", "4i", 0.2779, 0, 0.8577], ["Au", "4i", 0.433, 0, 0.2948]]}}, "values": {"formation_energy_eV_per_atom": 0.027, "energy_above_hull_meV_per_atom": 78, "cohesive_energy_eV_per_atom": 3.6, "band_gap_eV": 0.0, "states_at_fermi_level_per_eV_per_atom": 0.28, "unenhanced_sommerfeld_coefficient_mJ_per_K2_per_mol_of_atoms": 0.65, "density_g_per_cm3": 15.1, "volume_Å3_per_atom": 15.37, "magnetic_order": "none", "formation_energy_with_spin_orbit_eV_per_atom": 0.015, "band_gap_with_spin_orbit_eV": 0.0, "states_at_fermi_level_with_spin_orbit_per_eV_per_atom": 0.29, "dimensions_of_bonding": 3, "is_polar": false, "nearest_neighbours_Å": {"Cu–Cu": 2.62, "Cu–Au": 2.64, "Au–Au": 2.67}, "neighbours": {"Cu1": "8 Au (2 at 2.64, 4 at 2.75 and 2 at 2.79 Å) and 2 Cu at 2.83 Å", "Cu2": "4 Cu (1 at 2.62, 2 at 2.73 and 1 at 2.83 Å) and 6 Au at 2.70 to 2.75 Å", "Au1": "5 Cu (1 at 2.64, 1 at 2.71 and 3 at 2.75 Å) and 5 Au (2 at 2.73, 1 at 2.77 and 2 at 2.84 Å)", "Au2": "5 Au at 2.67 to 2.84 Å and 5 Cu at 2.70 to 2.79 Å"}, "lowest_mixture_of_other_formulas": [{"formula": "Cu2Au3", "space_group": "I4/mmm", "share_of_atoms": 0.714, "formation_energy_eV_per_atom": -0.05, "structure_is_from": "Alexandria"}, {"formula": "CuAu", "space_group": "P4/mmm", "share_of_atoms": 0.286, "formation_energy_eV_per_atom": -0.055, "structure_is_from": "the Materials Project"}], "energy_above_that_mixture_meV_per_atom": 78}, "notes_on_the_results": {"notes": ["Another structure of this formula, one from Alexandria in space group I4/mmm, lies 55 meV per atom below the crystal. That structure has a formation energy of −0.028 eV per atom and 15.0 Å³ per atom, and is listed with 7 atoms in its primitive cell. On its own mesh of k-points, that structure's gap is zero in r²SCAN.", "No lower state came from starting with parallel spins."]}, "run_times": {"relaxation_and_ground_state": ["The learned potential PET-MAD, first guess at the structure, which DFT may not use (7 atoms): 13 s on 4 vCPUs (AMD EPYC).", "Our DFT code, r²SCAN single point, 4 runs (7 atoms): from 13 s (96 k-points, spin-polarised) to 30 s (320 k-points, spin-polarised, light settings) on 4 vCPUs (Intel Xeon), summing to 87 s.", "Our DFT code, r²SCAN single point (7 atoms, 1,008 k-points): 22 s on 16 vCPUs (Intel Xeon).", "Our DFT code, r²SCAN relaxation, 2 runs (7 atoms, 6 steps): 10 s (351 k-points) and 26 s (1,008 k-points) on 16 vCPUs.", "Our DFT code, r²SCAN single point with band energies (7 atoms, 486 k-points, bands at 578 k-points): 14 s on 16 vCPUs (Intel Xeon).", "Our DFT code, r²SCAN single point with density of states (7 atoms, 180 k-points, 1,440-point k-mesh for the density of states): 14 s on 16 vCPUs (Intel Xeon).", "Our DFT code, r²SCAN+SOC single point with density of states (7 atoms, 180 k-points, 1,440-point k-mesh for the density of states): 45 s on 16 vCPUs (Intel Xeon).", "Together these used 42 vCPU-minutes."]}}